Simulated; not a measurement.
{"formula": "RuPdPt2", "space_group": "P4/mmm", "property": "optical response and colour of a metal", "method": {"name": "r²SCAN", "program": "dft", "known_error": "In our tests on 21 metals, its reflectance near 633 nm missed the measured one by 4 percentage points in the median, but by 19 to 28 in copper, TiN and AuAl₂, and in an earlier test by 38 in VN."}, "notes": ["The spectrum is that of independent particles, without local fields or spin–orbit coupling. The free electrons' damping isn't calculated, but taken as 0.1 eV. The transitions between bands are smeared by 0.1 eV, and their lifetimes, which would smooth peaks and dips, are left out.", "A reflectance is a flat surface's at normal incidence, and the colour is that of its mirror reflection in daylight. They and ε are means over polarisations. The film is free-standing and has that mean ε, and the sunlight is AM1.5G. The sphere is far smaller than the wavelength, and a value for a range is a mean over photon energy.", "The lowest plasmon is taken as the first energy at which ε₁ rises through zero with an ε₂ under 2, or under 5 if that zero is sharp."], "structure": {"cell": {"a": 2.744, "c": 7.816}, "sites": [["Ru", "1a", 0, 0, 0], ["Pd", "1b", 0, 0, 0.5], ["Pt", "2h", 0.5, 0.5, 0.2383]], "relaxed_in": "r²SCAN", "starting_structure": "a calculated one from the Alexandria database"}, "values": {"unscreened_plasma_energy_of_free_electrons_eV": 6.63, "least_unscreened_plasma_energy_over_polarisations_eV": 5.77, "polarisation_of_plasmon_and_onset": "across c", "lowest_plasmon_eV": null, "interband_onset_eV": null, "reflectance_percent": {"450 nm": 73, "550 nm": 76, "633 nm": 78, "650 nm": 78}, "permittivity_at_633_nm": {"ε1": -26, "ε2": 28}, "interband_ε2": {"0.5 eV": 185, "0.75 eV": 132, "1 eV": 92, "1.25 eV": 61, "1.5 eV": 40, "2 eV": 26, "3 eV": 14, "5 eV": 4.7}, "plasmonic_quality_−ε1/ε2_at_633_nm": 0.94, "colour_CIELAB": {"L*": 90, "a*": 0, "b*": 2, "C*": 2}, "sunlight_absorbed_by_an_opaque_piece_percent": 20, "daylight_through_a_10_nm_film_percent": 13, "width_of_hyperbolic_range_eV": 0.0, "absorption_of_a_small_sphere_in_water_um2_per_um3": {"400 to 700 nm": 8.6, "700 to 1350 nm": 1.7}, "mean_interband_ε2_from_800_to_2500_nm": 96}, "ground_state": {"method": "r²SCAN", "program": "dft", "energy_above_hull_meV_per_atom": 8, "magnetic_order": "none"}, "notes_on_the_results": {"notes": ["The free electrons' plasma energy is 6.63 eV (7.0 across c and 5.8 along c). The plasmon is given for light polarised across c, where the crystal conducts best. That polarisation's ε₁ first rises through zero at 8.39 eV, but with an ε₂ of 2.6 that is too damped to count as a plasmon. With such a loss a zero counts only if its width is under a fifth of its energy, and this one's width is 4.28 eV. That polarisation has no plasmon up to 24 eV.", "For light polarised across c, the ε₂ of the transitions between bands is already over 1 at 0.3 eV, the lowest energy that is looked at, so no onset is given.", "At 633 nm, depending on the polarisation, it reflects 77% across c and 79% along c, a contrast of 2 points.", "The absorption of a small sphere of it in water has no strong, clear peak between 0.5 and 5 eV, but rises to 105 μm² per μm³ by 5 eV. The sphere's plasmon needs ε₁ near −3.5 and a small ε₂."]}, "run_times": {"this_property": ["r²SCAN single point with independent-particle optics (4 atoms, 968 k-points, 484-point k-mesh for the optics, 76 bands, k·p interpolation between the k-points): 72 s on 4 vCPUs (AMD EPYC)."]}}